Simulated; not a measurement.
{"formula": "V5Rh4Pd", "space_group": "P4/mmm", "property": "magnetocrystalline anisotropy and orbital moments", "method": {"name": "r²SCAN with spin–orbit coupling, in the projected form, by second variation, summed by tetrahedra", "program": "dft", "known_error": "On 20 ferromagnetic metals in our tests, given their measured structures and orders, it had the measured easy direction for 16 and the anisotropy constant within a factor of two for 10, but another order can reverse its sign. r²SCAN has no unique form for spins that can tilt. On 60 random magnets with small cells, in the DFT code but with smearing, older PAW data and coarser k-meshes, the spin–orbit part in its multicollinear form, which we trust less, differed from the projected form's by a median of 21%, and had the other sign for 6. In the projected form, second variation came within 10% of self-consistent runs for 56 of the 58 of those that had both."}, "notes": ["The anisotropy is for 0 K, and includes the dipolar energy. We haven't tested the orbital moments against measurements.", "The remaining notes are on the crystal's structure and ground state.", "r²SCAN can give a metal moments that are too large, or that the real one lacks, and can choose the wrong order."], "values": {"anisotropy_constant_MJ_per_m3": 0.11, "anisotropy_energy_meV_per_magnetic_atom": 0.045, "easy_axis": "c", "direction_is_clear_of_the_k_point_error": true, "orbital_moments_μB": {"spins along c": {"V1": -0.004, "V2": -0.003, "V3": -0.01}, "spins along a": {"V1": -0.002, "V2": -0.004, "V3": -0.006}}}, "structure": {"cell": {"a": 2.717, "c": 18.395}, "sites": [["V", "1a", 0, 0, 0], ["V", "2g", 0, 0, 0.1975], ["V", "2g", 0, 0, 0.3943], ["Rh", "2h", 0.5, 0.5, 0.0982], ["Rh", "2h", 0.5, 0.5, 0.2953], ["Pd", "1d", 0.5, 0.5, 0.5]], "relaxed_in": "r²SCAN", "starting_structure": "a calculated one from the Alexandria database"}, "ground_state": {"method": "r²SCAN", "program": "dft", "energy_above_hull_meV_per_atom": 50, "magnetic_order": "antiferromagnetic"}, "notes_on_the_results": {"notes": ["In the calculated order, spins are opposed in all of the V3–V3 pairs at 2.72 Å and in none at 3.84 Å. An element's sites are numbered as they come in the structure. The real crystal's pattern can be another.", "Spin–orbit coupling is added to the collinear state by second variation. In r²SCAN the spin moments within atomic spheres are V1 ±0.19, V2 ±0.26, V3 ±0.95 μB.", "The easy axis is c. Spins at right angles to it, along a, cost 0.045 meV per magnetic atom more, so K = 0.106 MJ/m³, to within about 0.026 from the k-points and how they are summed.", "In meV per magnetic atom, the energy along a less that along c is made of +0.0334 from spin–orbit coupling in second variation with smearing, +0.0045 from removing the smearing and +0.0071 from the dipolar fields between the atoms (without a sample's shape). Half the change in each element's spin–orbit energy is V +0.0095, Rh +0.0184, Pd +0.0043. That splits what two elements cause together equally between them, and would add up to the first part if second order were exact.", "Orbital moments are means over a site's atoms, projected on orthogonalised (Löwdin) atomic orbitals, in second variation, and positive where parallel to the atom's spin.", "The dipolar part is summed over the spin density of the run without spin–orbit coupling. It leaves out each atom's field on itself, taking an atom to be all the points that lie nearest to it. With touching spheres as the atoms, it would be +0.0072 meV per magnetic atom, in place of +0.0071.", "In its projected form, r²SCAN sees the spin density only along the direction that is being tested, so a tilt of the spins away from that direction has no exchange field.", "The moments in this calculation differ from the ground state's by up to 0.10 μB, so it may be in another electronic state, with another anisotropy.", "The finest k-mesh has 1,296 points. The directions' energies are summed on it by tetrahedra, which have no smearing but converge more slowly with the k-mesh. The density, the spin and orbital moments and the elements' shares have a Gaussian smearing of 0.1 eV. The PAW data and the cutoff, of 495 eV, are the defaults of the DFT code."]}, "run_times": {"this_property": ["r²SCAN single point (20 atoms, 162 k-points, spin-polarised): 76 s on 8 vCPUs (Intel Xeon).", "NumPy and SciPy, dipolar sum over the spin density: 15 s on 8 vCPUs (Intel Xeon).", "r²SCAN single point with force-theorem magnetic anisotropy, continued from the converged state, 2 runs (20 atoms, 162 k-points, spin-polarised): 4.4 min and 11 min (1,296-point k-mesh for the non-self-consistent bands) on 8 vCPUs (Intel Xeon).", "Together these used 2.3 vCPU-hours."]}}